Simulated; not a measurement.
{"formula": "C5H18B9N", "space_group": "P-1", "property": "band gap", "method": {"name": "HSE06, without phonons or spin–orbit coupling, but for the values that name the coupling", "program": "dft", "known_error": ""}, "notes": ["Coordinates of k are in the reciprocal axes of the conventional cell."], "structure": {"cell": {"a": 5.709, "b": 10.026, "c": 10.184, "alpha": 88.93, "beta": 76.86, "gamma": 85.18}, "sites": [["C", "2i", 0.0188, 0.1331, 0.2123], ["C", "2i", 0.0194, 0.6454, 0.6992], ["C", "2i", 0.096, 0.2273, 0.2876], ["C", "2i", 0.174, 0.8301, 0.8464], ["C", "2i", 0.2817, 0.7014, 0.8297], ["H", "2i", 0.0325, 0.4311, 0.3591], ["H", "2i", 0.0693, 0.6097, 0.2229], ["H", "2i", 0.1051, 0.0324, 0.2004], ["H", "2i", 0.081, 0.1237, 0.8913], ["H", "2i", 0.0902, 0.1442, 0.6052], ["H", "2i", 0.1645, 0.387, 0.9977], ["H", "2i", 0.2418, 0.2033, 0.3381], ["H", "2i", 0.2507, 0.4208, 0.502], ["H", "2i", 0.2414, 0.9002, 0.9052], ["H", "2i", 0.3, 0.8082, 0.1824], ["H", "2i", 0.3328, 0.8125, 0.3699], ["H", "2i", 0.4315, 0.6671, 0.8738], ["H", "2i", 0.4037, 0.83, 0.5535], ["H", "2i", 0.4563, 0.9919, 0.3011], ["H", "2i", 0.4522, 0.5273, 0.2748], ["H", "2i", 0.4447, 0.655, 0.4435], ["H", "2i", 0.4951, 0.669, 0.1098], ["H", "2i", 0.4711, 0.138, 0.9833], ["B", "2i", 0.1354, 0.3444, 0.7546], ["B", "2i", 0.2223, 0.1927, 0.8253], ["B", "2i", 0.2297, 0.2028, 0.6484], ["B", "2i", 0.2755, 0.3506, 0.8888], ["B", "2i", 0.316, 0.3664, 0.5939], ["B", "2i", 0.3351, 0.4662, 0.7428], ["B", "2i", 0.4758, 0.1235, 0.7088], ["B", "2i", 0.4916, 0.1978, 0.8791], ["B", "2i", 0.4835, 0.7837, 0.4447], ["N", "2i", 0.2049, 0.6098, 0.7572]], "relaxed_in": "r²SCAN+rVV10", "starting_structure": "a measured one from the Crystallography Open Database"}, "values": {"band_gap_eV": 3.69, "gap_type": "direct", "valence_top_at": "zone-boundary point k = (0.5, 0.5, 0)", "conduction_bottom_at": "zone-boundary point k = (0.5, 0.5, 0)", "least_direct_gap_eV": 3.69, "band_gap_with_spin_orbit_eV": 3.69}, "ground_state": {"method": "r²SCAN+rVV10", "program": "dft", "energy_above_hull_meV_per_atom": 200, "band_gap_eV": 2.95, "magnetic_order": "none"}, "notes_on_the_results": {"notes": ["Spin–orbit coupling doesn't change the gap in r²SCAN on this structure, and so is taken not to change HSE06's.", "The remaining notes are on the crystal's structure and ground state.", "Its volume ends 5% smaller than in the measured structure from which it began. The calculation leaves out thermal and zero-point expansion."]}, "run_times": {"this_property": ["HSE06 single point with band energies (66 atoms, 16 k-points, bands at 4 k-points): 32 s on 32 vCPUs (AMD EPYC).", "r²SCAN single point, 2 runs (66 atoms): 7 s (16 k-points) and 16 s (72 k-points) on 16 vCPUs (AMD EPYC).", "r²SCAN single point with band energies, 3 runs (66 atoms, 16 k-points): from 7 s (bands at 24 k-points) to 20 s (bands at 75 k-points) on 16 vCPUs (AMD EPYC), summing to 37 s.", "r²SCAN+SOC single point with band energies (66 atoms, 16 k-points, with a search for the band edges over many further k-points): 21 s on 16 vCPUs (AMD EPYC).", "Together these used 39 vCPU-minutes.", "Of these, the runs added for a study of the band edges with spin–orbit coupling (methods run: r²SCAN, r²SCAN+SOC) used 22 vCPU-minutes.", "A calculation may also rest on runs that weren't added for it."]}}